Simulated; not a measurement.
{"subject": "Segregation of Zr to the coincidence interface of Cu(111) with Ti-terminated TiN(111)", "series": ["Guests at the coincidence interface of Cu(111) with Ti-terminated TiN(111), in which the guest changes", "Zr at the interfaces of Cu (fcc), in which the other material or the faces that meet changes"], "method": "Plane-wave PAW r²SCAN in our DFT code, at a cutoff of 510 eV, with no spin–orbit coupling, zero-point energy or entropy. The periodic cell has 147 sites and one guest for every 0.66 nm² of the interface, 8.8 Å from its images. Its size is fixed, and its second interface, whose atoms are held, is 14.7 Å away across the Cu. The learned potential PET-MAD proposed forms at the interface from 19 starts. r²SCAN relaxed 5 of those forms, mostly the likeliest to be lowest. The perfect crystal, in a cell of 108 sites, was searched likewise. The starts had the guest both on sites and in holes, and an atom that it replaces goes to the perfect crystal. A guest beside a vacancy wasn't tried, and a large one may lie lower there. Nor was it tried on the sites of the TiN or inside that, where it may lie lower. Relaxations ran to 0.015 eV/Å, looser than the program's default, on 6 k-points with a Gaussian smearing of 0.25 eV. Each energy is a single point on 35 k-points, at a smearing of 0.15 eV, with a search for lower electronic states, extrapolated to no smearing. In those the program solves a few k-points and interpolates to the rest, which isn't its default, and the search's trials take a coarser mesh. The other cells' meshes are about as dense. The other methods are such single points on r²SCAN's lowest structures, scaled to their own volume of Cu: PBEsol (480 eV, lengths × 0.9964) and RPBE (480 eV, lengths × 1.0269). Neighbours are an element's atoms up to 1.25 times as far as its nearest. A Bader charge is left out where the program warned that the basins are ill-defined. A segregation energy is a form's energy less that of the guest's lowest form in the perfect crystal, so a negative one means that the interface binds it. Whether the guest would dissolve or precipitate isn't tested.", "known_errors": "In our tests on 6 cases at interfaces, twice the area moved the lowest segregation energy by 0.04 eV on average (8% of the mean size, and at most 0.11 eV), and the change in the work of separation by 0.07 eV on average (8% of the mean size, and at most 0.18 eV). Harder searches on other potentials found a form over 0.05 eV lower, in the bulk or at the interface, in none of 20 random cases, and on the faces in 4 of 20. None of those tests had a compound wire or SiO2. ", "lab_check": "Too few measurements could be compared to pass or fail our segregation energies at interfaces. Against the only one, a loosely measured enthalpy at Al's interface with Al₂O₃, r²SCAN bound the guest too weakly, by 57% of the measured size.", "clean_interface": {"method": "r²SCAN", "surface_cells_of_wire_and_partner": [4, 3], "angle_between_their_shortest_lattice_vectors_deg": 30.0, "wire_strain_percent": 0, "partner_principal_strains_percent": [-2.4, -2.4], "wire_thickness_A": 14.7, "partner_thickness_A": 9.6, "wire_atoms_in_a_full_layer": 12, "wire_atoms_added_at_the_interface": 0, "wires_outer_layers": [{"atoms": 12, "spacing_from_the_partners_first_layer_A": 2.27}], "pairs_across_the_interface": {"Cu-N": {"shortest_A": 3.52}, "Cu-Ti": {"shortest_A": 2.5, "within_3.5_A": {"pairs_per_nm2": 54.2, "mean_A": 2.87}}}, "work_of_separation_J_m2": 3.65, "work_of_parting_one_layer_within_the_wire_J_m2": 3.0, "found_by": "learned potentials' searches over translations and the number of the wire's atoms, with the lowest forms relaxed in r²SCAN. The orientation and termination were chosen, and the interface was kept sharp."}, "in_the_perfect_crystal": [{"form": "in place of Cu", "r²SCAN": {"site_without_the_guest": {"neighbours": "12 Cu at a mean 2.53 Å", "Voronoi_volume_A3": 11.4}, "guest_to_neighbours_A": {"Cu": [2.63, 2.63, 2.63, 2.63, 2.63, 2.63, 2.63, 2.63, 2.63, 2.63, 2.63, 2.63]}, "guest_Voronoi_volume_A3": 12.9, "largest_move_of_the_host_A": 0.11, "guest_Bader_charge_e": 1.51, "guest_Hirshfeld_moment_muB": 0.0}, "PBEsol": {"guest_Hirshfeld_moment_muB": 0.0}, "RPBE": {"guest_Hirshfeld_moment_muB": 0.0}}], "at_the_interface": [{"form": "in place of Cu, 1.2 Å from the plane (the roomiest site)", "such_places_per_nm2": 13.55, "r²SCAN": {"site_without_the_guest": {"neighbours": "9 Cu at a mean 2.54 Å and 2 Ti at a mean 2.81 Å", "Voronoi_volume_A3": 12.5}, "guest_to_neighbours_A": {"Cu": [2.58, 2.58, 2.64, 2.64, 2.65, 2.65, 2.66, 2.66, 2.66], "Ti": [2.61, 3.25]}, "guest_Voronoi_volume_A3": 14.0, "largest_move_of_the_host_A": 0.32, "guest_Bader_charge_e": 1.19, "guest_Hirshfeld_moment_muB": 0.0, "segregation_energy_eV": -0.15}, "PBEsol": {"guest_Hirshfeld_moment_muB": 0.0}, "RPBE": {"guest_Hirshfeld_moment_muB": 0.0}}, {"form": "in place of Cu, 3.2 Å from the plane (the tightest site)", "such_places_per_nm2": 4.52, "r²SCAN": {"site_without_the_guest": {"neighbours": "12 Cu at a mean 2.53 Å", "Voronoi_volume_A3": 11.4}, "guest_to_neighbours_A": {"Cu": [2.6, 2.6, 2.6, 2.64, 2.64, 2.64, 2.65, 2.65, 2.65, 2.66, 2.66, 2.66]}, "guest_Voronoi_volume_A3": 12.9, "largest_move_of_the_host_A": 0.17, "guest_Bader_charge_e": 1.5, "guest_Hirshfeld_moment_muB": 0.0, "segregation_energy_eV": -0.07}}, {"form": "in place of Cu, 3.2 Å from the plane", "such_places_per_nm2": 13.55, "r²SCAN": {"site_without_the_guest": {"neighbours": "12 Cu at a mean 2.54 Å", "Voronoi_volume_A3": 11.5}, "guest_to_neighbours_A": {"Cu": [2.6, 2.6, 2.61, 2.62, 2.62, 2.63, 2.65, 2.65, 2.67, 2.67, 2.68, 2.69]}, "guest_Voronoi_volume_A3": 13.0, "largest_move_of_the_host_A": 0.22, "guest_Bader_charge_e": 1.51, "guest_Hirshfeld_moment_muB": 0.0, "segregation_energy_eV": 0.01}}, {"form": "in place of Cu, 1.1 Å from the plane", "such_places_per_nm2": 4.52, "r²SCAN": {"site_without_the_guest": {"neighbours": "9 Cu at a mean 2.55 Å and 3 Ti at a mean 2.75 Å", "Voronoi_volume_A3": 12.3}, "guest_to_neighbours_A": {"Cu": [2.53, 2.54, 2.54, 2.63, 2.63, 2.63, 2.71, 2.71, 2.71], "Ti": [2.93, 2.95, 2.96]}, "guest_Voronoi_volume_A3": 13.8, "largest_move_of_the_host_A": 0.21, "guest_Hirshfeld_moment_muB": 0.0, "segregation_energy_eV": 0.31}}, {"form": "interstitial, 1.4 Å from the plane", "such_places_per_nm2": 4.52, "r²SCAN": {"nearest_site_of_the_clean_cell_A": 1.46, "guest_to_neighbours_A": {"Cu": [2.41, 2.51, 2.51, 2.51, 2.63, 2.64, 2.64], "Ti": [3.07, 3.08, 3.08]}, "guest_Voronoi_volume_A3": 14.1, "largest_move_of_the_host_A": 1.06, "guest_Hirshfeld_moment_muB": 0.0, "segregation_energy_eV": 1.17}}], "lowest_form": {"segregation_energy_eV": {"r²SCAN": -0.15, "PBEsol": -0.11, "RPBE": -0.22}, "agreement": "The methods agree on the sign. In r²SCAN, PBEsol and RPBE the interface binds the guest. They span 0.11 eV, or 50% of the largest.", "second_code": "On the same structures and the relaxations' k-points, VASP's r²SCAN differs from our DFT code's by -0.018 eV, or 12.0% of the value."}, "cohesion": {"method": "The cell is parted between its two materials by 13 Å of vacuum, with a dipole correction, and relaxed. The change in the work of separation is the guest's energy on the faces less that in its lowest form at the interface (Rice and Wang's measure), so a positive one strengthens it and a negative one embrittles it. This is ideal brittle parting, with no plasticity, and it matters only as far as the guest gathers there. r²SCAN relaxed 3 of the potential's forms on the faces. The two materials stay joined at the cell's second interface.", "lab_check": "This sort missed its lab check, of the sign of a guest's effect on adhesion. With the guest in the lowest form that counted on either face, r²SCAN (in some cases r²SCAN+rVV10) had the right sign in 12 of 13 cases where it lowers a measured adhesion, and in 6 of 11 where it raises one (3 of 11 before we found values on oxides' faces unsound, and stopped counting them). With the guest kept on the wire's face those were 9 of 13 and 9 of 11. Most of the measurements are loose, and a bare face can be far more reactive than a real one.", "doubts": ["Some of these results are doubtful; see the notes after them."], "with_the_guest_on_the_face_of_the_wire": {"form": "in place of Cu, 0.5 Å beyond the outermost plane of the face of Cu", "r²SCAN": {"site_without_the_guest": {"neighbours": "9 Cu at a mean 2.52 Å"}, "guest_off_that_site_A": 0.46, "guest_to_neighbours_A": {"Cu": [2.64, 2.64, 2.64, 2.64, 2.64, 2.64, 2.84, 2.84, 2.84]}, "largest_move_of_the_host_A": 0.09, "guest_Bader_charge_e": 1.45, "guest_Hirshfeld_moment_muB": 0.0, "change_in_work_function_eV": -0.44, "segregation_energy_eV": -0.36}, "PBEsol": {"guest_Hirshfeld_moment_muB": 0.0}, "RPBE": {"guest_Hirshfeld_moment_muB": 0.0}, "change_in_work_of_separation_eV_per_guest": {"r²SCAN": -0.21, "PBEsol": -0.21, "RPBE": 0.22}, "at_this_coverage": {"r²SCAN": {"J_m2": -0.05, "percent_of_the_clean_work": -1.4}}, "agreement": "The methods disagree on the sign. In r²SCAN and PBEsol it lowers the work of separation of the interface. In RPBE it raises the work of separation of the interface. They span 0.43 eV, or 195% of the largest."}, "with_the_guest_on_the_face_of_the_other_material": {"form": "added, 2.2 Å beyond the outermost plane of the face of TiN", "r²SCAN": {"guest_to_neighbours_A": {"Ti": [2.75, 2.75, 2.76], "N": [3.76, 3.76, 3.76]}, "largest_move_of_the_host_A": 0.05, "guest_Bader_charge_e": -0.12, "guest_Hirshfeld_moment_muB": 1.57, "change_in_work_function_eV": -1.17, "segregation_energy_eV": 0.17}, "PBEsol": {"guest_Hirshfeld_moment_muB": 1.15}, "RPBE": {"guest_Hirshfeld_moment_muB": 1.43}, "change_in_work_of_separation_eV_per_guest": {"r²SCAN": 0.32, "PBEsol": 0.73, "RPBE": 0.75}, "at_this_coverage": {"r²SCAN": {"J_m2": 0.08, "percent_of_the_clean_work": 2.1}}, "agreement": "The methods agree on the sign. In r²SCAN, PBEsol and RPBE it raises the work of this parting, which isn't the easiest. They span 0.43 eV, or 57% of the largest."}, "notes_on_the_results": {"doubts": ["In r²SCAN, PBEsol and RPBE, on the faces, the cell without the guest is magnetic, and the guest can change its moments.", "The clean Cu parts more easily within itself, so this isn't where the joint would break, and its own atoms may also gain by staying on the other face."]}}, "structure": {"about": "The lowest form at the interface, relaxed in r²SCAN, in Å, from the guest outwards. The interface is normal to z.", "cell": [[7.585, 4.379, 0.0], [-7.585, 4.379, 0.0], [0.0, 0.0, 24.258]], "atoms": "Zr 0.00 0.00 0.00; Cu 2.57 0.00 0.14; Cu 1.26 0.75 -2.13; Ti -0.80 -0.08 2.48; Cu -0.08 -1.56 -2.12; Cu -1.38 0.71 -2.13; Cu 1.20 2.36 0.08; Cu -1.56 2.15 0.07; Cu 1.10 -2.42 0.07; Cu -2.66 -0.04 0.17; Cu -1.47 -2.22 0.08; Ti 1.76 1.35 2.37; Ti 1.77 -1.50 2.36; Cu 2.40 -1.47 -1.99; Cu -0.11 2.85 -1.98; Cu -2.60 -1.47 -2.01; N 0.92 -0.08 3.57; Ti -0.73 2.84 2.35; Ti -0.74 -3.00 2.36; N -1.61 1.41 3.55; Cu 3.58 -2.14 0.10; Cu 3.63 2.11 0.06; N -1.61 -1.57 3.55; Ti -3.27 1.37 2.36; Ti -3.27 -1.52 2.36; Cu 3.74 0.70 -2.03; Cu 2.48 2.90 -2.05; Cu -0.05 1.43 -4.12; Cu 1.22 -0.77 -4.12; Cu -1.31 -0.77 -4.12; Cu -3.85 0.73 -2.03; N 0.93 2.84 3.52; N 0.93 -2.99 3.52; Ti 4.27 -0.08 2.35; Ti 0.08 1.39 4.76; Ti 0.08 -1.55 4.76; Cu -5.02 -0.01 0.02; Cu 2.52 1.44 -4.13; Cu 5.06 -0.02 0.01; Cu -2.60 1.44 -4.14; Cu -0.04 -2.99 -4.13; N 3.45 1.39 3.52; N 3.45 -1.54 3.52; Ti -2.47 -0.08 4.77; Ti 2.61 -0.08 4.75; N -4.15 -0.08 3.51; Cu 4.94 -1.48 -2.04; Cu 1.21 3.59 -4.08; Cu 3.73 -0.77 -4.08; Cu -1.31 3.60 -4.08; Cu -3.83 -0.76 -4.09; Ti -2.45 2.85 4.74; N -0.78 -0.07 6.02; Ti 2.60 2.84 4.73; Cu -0.02 -0.05 -6.17; Ti -5.85 -0.08 2.35; Ti 0.08 4.30 4.74; N 1.76 1.39 6.02; N 1.76 -1.53 6.02; Cu 5.02 1.43 -4.08; Cu 6.28 0.69 -2.03; Cu 1.25 2.14 -6.16; Cu -1.29 2.14 -6.16; Cu 2.51 -0.04 -6.16; Cu 1.25 -2.24 -6.15; Cu -2.55 -0.04 -6.16; Cu -1.28 -2.24 -6.16; Cu -5.11 1.42 -4.07; N -0.78 2.85 6.02; Cu -6.39 0.64 -2.03; N -0.78 -3.00 6.02; N 5.97 -0.08 3.50; N -3.30 1.39 6.02; Ti -4.98 1.38 4.73; N -3.30 -1.54 6.02; Ti 5.13 1.38 4.74; Ti 0.90 -0.07 7.29; N 4.28 -0.07 6.02; Cu 7.47 -0.07 0.16; Cu -0.02 4.32 -6.16; Cu 3.79 2.15 -6.16; Cu -3.83 2.15 -6.16; Ti -1.62 1.39 7.29; Ti -1.62 -1.54 7.29; Ti 0.91 2.84 7.28; Ti 0.91 -2.99 7.28; Cu 5.04 -0.05 -6.14; Cu -5.08 -0.05 -6.14; Ti 3.44 1.39 7.28; Ti 3.44 -1.54 7.28; Cu 1.27 0.67 -8.21; Cu -1.26 0.68 -8.21; Cu 0.01 -1.52 -8.21; N -5.83 -0.07 6.01; Ti -4.16 -0.07 7.28; N 0.06 1.39 8.52; N 0.06 -1.53 8.52; Cu 0.01 2.86 -8.21; Cu -2.51 -1.51 -8.21; Cu 2.54 -1.51 -8.21; N -2.47 -0.07 8.48; N 2.59 -0.07 8.48; Cu -2.53 2.86 -8.21; Cu 2.53 2.86 -8.21; Cu -3.79 0.67 -8.20; Cu 3.80 0.68 -8.20; N -2.47 2.85 8.52; N 2.59 2.85 8.52; Ti 5.96 -0.07 7.28; N 0.06 4.31 8.48; Ti -0.81 -0.07 9.66; Ti 1.76 1.36 9.66; Ti 1.76 -1.50 9.66; N -5.00 1.39 8.52; N 5.12 1.39 8.52; Ti -0.77 2.88 9.66; Ti -0.77 -3.02 9.66; Ti -3.30 1.36 9.66; Ti -3.30 -1.50 9.66; Cu 0.03 1.40 -10.26; Cu -1.22 -0.76 -10.26; Cu -6.32 0.68 -8.20; Cu 1.32 -0.82 -10.26; Cu 6.32 0.67 -8.20; Ti 4.24 -0.07 9.66; Cu 2.53 1.39 -10.26; Cu -2.53 1.39 -10.26; Cu 0.00 -2.99 -10.26; Cu -1.21 3.56 -10.26; Cu -3.74 -0.82 -10.26; Cu 1.30 3.62 -10.26; Cu 3.83 -0.76 -10.26; Ti -5.87 -0.07 9.66; Cu -5.03 1.40 -10.25; Cu 5.09 1.40 -10.26; Cu 0.20 -0.07 11.94; Cu -2.47 -0.07 11.87; Cu 2.59 -0.07 11.87; Cu -1.27 2.00 11.94; Cu -1.27 -2.15 11.94; Cu 1.25 2.23 11.94; Cu 1.26 -2.38 11.94; Cu 0.06 4.31 11.87; Cu 3.79 2.00 11.94; Cu 3.78 -2.14 11.94; Cu -4.86 -0.07 11.94; Cu 5.25 -0.07 11.94"}, "run_times": ["relaxations with the learned potential PET-MAD, which propose the guest's sites, 3 runs (108 to 147 atoms): 88 to 237 s each on 16 vCPUs (AMD EPYC, Intel Xeon).", "r²SCAN relaxation in our DFT code, 12 runs (108 to 148 atoms): 95 to 2,937 s each on 8 vCPUs (AMD EPYC, Intel Xeon).", "r²SCAN single point, with a search for lower electronic states, in our DFT code, 3 runs (108 to 147 atoms): 36 to 212 s each on one H200.", "r²SCAN single point, with a search for lower electronic states, in our DFT code, 6 runs (108 to 148 atoms): 699 to 1,953 s each on 16 vCPUs (AMD EPYC, AMD EPYC 9755, Intel Xeon).", "PBEsol stresses of the perfect crystal, for its lattice, in our DFT code (1 atoms): 4 s on 16 vCPUs (AMD EPYC).", "PBEsol single point, with a search for lower electronic states, in our DFT code, 2 runs (108 to 147 atoms): 367 to 596 s each on 16 vCPUs (AMD EPYC).", "PBEsol single point, with a search for lower electronic states, in our DFT code, 3 runs (108 to 147 atoms): 22 to 71 s each on one H200.", "RPBE stresses of the perfect crystal, for its lattice, in our DFT code (1 atoms): 5 s on 16 vCPUs (AMD EPYC).", "RPBE single point, with a search for lower electronic states, in our DFT code, 2 runs (108 to 147 atoms): 314 to 1,321 s each on 16 vCPUs (Intel Xeon).", "RPBE single point, with a search for lower electronic states, in our DFT code (108 atoms): 30 s on one H100.", "RPBE single point, with a search for lower electronic states, in our DFT code, 2 runs (147 atoms): 28 to 65 s each on one H200.", "r²SCAN relaxation in our DFT code, 2 runs (147 atoms): 34 to 54 s each on one H100.", "r²SCAN relaxation in our DFT code, in which at least one calculation stopped for want of memory, 5 runs: 610 to 1,913 s each on 16 vCPUs (AMD EPYC, Intel Xeon).", "r²SCAN relaxation in our DFT code, 4 runs (147 to 148 atoms): 864 to 1,873 s each on 32 vCPUs (AMD EPYC, Intel Xeon).", "r²SCAN single point, with a search for lower electronic states, in our DFT code, 2 runs (147 to 148 atoms): 191 to 218 s each on one H100.", "r²SCAN single point, with a search for lower electronic states, in our DFT code (148 atoms): 3,255 s on 32 vCPUs (AMD EPYC).", "PBEsol single point, with a search for lower electronic states, in our DFT code, 2 runs (147 to 148 atoms): 1,061 to 2,678 s each on 32 vCPUs (AMD EPYC, AMD EPYC 9755).", "RPBE single point, with a search for lower electronic states, in our DFT code, 2 runs (147 to 148 atoms): 1,357 to 2,145 s each on 32 vCPUs (AMD EPYC, Intel Xeon)."]}